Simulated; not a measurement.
{"formula": "Sr2GeCl6", "space_group": "P2_1/c", "property": "spin–orbit splittings at the band edges", "method": {"name": "r²SCAN with spin–orbit coupling", "program": "dft", "known_error": "In our tests on 11 semiconductors with no atom heavier than tellurium, r²SCAN's split-off energies were typically 5% under the measured ones (in Carrier and Wei, arXiv:cond-mat/0403409), while its gaps are usually too narrow, and its spin splittings have had only one test against measurement (Sakano et al., arXiv:1205.3005)."}, "notes": ["The bands, and so the gap, were made self-consistent with spin–orbit coupling, with no atom moved.", "The crystal has an inversion, which with time reversal keeps every level twofold, so no band's spins are split.", "Coordinates of k are in the reciprocal axes of the conventional cell.", "The remaining notes are on the crystal's structure and ground state.", "The gap of a halide in r²SCAN+rVV10 is typically 25 to 35% too narrow, by our tests."], "values": {"r²SCAN_gap_without_the_coupling_eV": 3.93, "r²SCAN_gap_with_the_coupling_eV": 3.91, "valence_top_at": "Γ", "conduction_bottom_at": "zone-boundary point k = (0.5, 0, 0)", "valence_spin_splitting_meV": 0, "valence_spin_splitting_coefficient_α_eV_Å": 0, "conduction_spin_splitting_meV": 0, "conduction_spin_splitting_coefficient_α_eV_Å": 0}, "structure": {"cell": {"a": 6.505, "b": 7.664, "c": 11.283, "beta": 123.8}, "sites": [["Sr", "4e", 0.286, 0.1116, 0.7462], ["Ge", "2a", 0, 0, 0], ["Cl", "4e", 0.1363, 0.0374, 0.2641], ["Cl", "4e", 0.2178, 0.6892, 0.0594], ["Cl", "4e", 0.4005, 0.1715, 0.0623]], "relaxed_in": "r²SCAN+rVV10", "starting_structure": "a calculated one from the Alexandria database"}, "ground_state": {"method": "r²SCAN+rVV10", "program": "dft", "energy_above_hull_meV_per_atom": 46, "magnetic_order": "none"}, "notes_on_the_results": {"notes": ["Without the coupling, neither edge is a threefold level that lies clear of the other bands, so no split-off energy is given."]}, "run_times": {"this_property": ["r²SCAN single point (18 atoms, 24 k-points): 16 s on 4 vCPUs (Intel Xeon).", "r²SCAN single point (18 atoms, 90 k-points): 5 s on 16 vCPUs (AMD EPYC).", "r²SCAN single point with band energies, 2 runs (18 atoms, 24 k-points): 20 s (bands at 31 k-points) and 22 s (bands at 74 k-points) on 16 vCPUs (Intel Xeon).", "r²SCAN+SOC single point with band energies (18 atoms, 24 k-points, with a search for the band edges over many further k-points): 24 s on 16 vCPUs (Intel Xeon).", "Together these used 20 vCPU-minutes."]}}